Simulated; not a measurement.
{"formula": "CsYP4O12", "space_group": "P2_1/c", "property": "elastic stiffness", "method": {"name": "r²SCAN, from the stresses under strains of about 1% with the atoms relaxed, at 0 K", "program": "dft", "known_error": "In our tests of r²SCAN on semiconductors and insulators without moments, the bulk modulus was typically 6% from the measured one (167 crystals), and the shear modulus 4%, mostly too high (57)."}, "notes": ["The constants are the independent ones, in Voigt's notation, with x along a and y in the plane of a and b.", "The first three moduli are a polycrystal's, as Hill's means of Reuss's and Voigt's bounds, and they give the sound speeds and the Debye temperature. The hydrostatic bulk modulus is a single crystal's, in the limit of zero pressure. The minimum conductivity is Cahill's estimate of what vibrations alone would carry in the same solid fully disordered, at high temperature, and isn't the crystal's.", "An elastically stable crystal can still have unstable vibrations.", "The remaining notes are on the crystal's structure and ground state.", "The gap in r²SCAN is typically 20 to 30% too narrow, by our tests."], "values": {"bulk_modulus_GPa": 64.1, "shear_modulus_GPa": 39.8, "young_modulus_GPa": 98.9, "poisson_ratio": 0.24, "elastically_stable": true, "elastic_constants_GPa": {"C11": 97.8, "C12": 38.9, "C13": 34.7, "C22": 119, "C23": 51.8, "C33": 130, "C44": 55.0, "C55": 36.1, "C66": 42.8, "C15": -8.8, "C25": -15.5, "C35": -7.0, "C46": -15.3}, "density_g_per_cm3": 3.65, "hydrostatic_bulk_modulus_GPa": 61.8, "bulk_modulus_bounds_GPa": [61.8, 66.4], "shear_modulus_bounds_GPa": [38.1, 41.5], "universal_anisotropy_index": 0.53, "bulk_over_shear_modulus": 1.61, "young_moduli_along_x_y_z_GPa": [81.7, 88.1, 103], "linear_compressibilities_along_x_y_z_per_TPa": [7.27, 4.85, 4.08], "longitudinal_sound_speed_km_per_s": 5.67, "transverse_sound_speed_km_per_s": 3.3, "mean_sound_speed_km_per_s": 3.67, "debye_temperature_K": 457, "minimum_lattice_thermal_conductivity_W_per_m_K": 1.2}, "structure": {"cell": {"a": 10.281, "b": 8.885, "c": 12.868, "beta": 123.54}, "sites": [["Cs", "4e", 0.2196, 0.064, 0.0407], ["Y", "4e", 0.3163, 0.7267, 0.819], ["P", "4e", 0.0307, 0.0271, 0.2869], ["P", "4e", 0.1995, 0.6096, 0.0271], ["P", "4e", 0.329, 0.1732, 0.3697], ["P", "4e", 0.3895, 0.0913, 0.743], ["O", "4e", 0.0414, 0.5455, 0.9063], ["O", "4e", 0.0788, 0.5841, 0.7273], ["O", "4e", 0.1263, 0.5959, 0.2935], ["O", "4e", 0.1601, 0.1583, 0.3494], ["O", "4e", 0.1627, 0.7118, 0.0993], ["O", "4e", 0.2696, 0.0473, 0.6], ["O", "4e", 0.2818, 0.2073, 0.7597], ["O", "4e", 0.2974, 0.6693, 0.9843], ["O", "4e", 0.3735, 0.0299, 0.3377], ["O", "4e", 0.4235, 0.5424, 0.3237], ["O", "4e", 0.4326, 0.2449, 0.4934], ["O", "4e", 0.4782, 0.6765, 0.7444]], "relaxed_in": "r²SCAN", "starting_structure": "a calculated one from the Materials Project"}, "ground_state": {"method": "r²SCAN", "program": "dft", "energy_above_hull_meV_per_atom": 0, "magnetic_order": "none"}, "run_times": {"this_property": ["r²SCAN relaxation in a fixed cell for the elastic constants, 9 runs (72 atoms, 24 k-points): from 35 s (7 steps) to 3.9 min (8 steps) on 16 vCPUs, summing to 14 min."]}}